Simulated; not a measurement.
{"formula": "CaMnO3", "space_group": "P6_322", "property": "band gap and magnetic moments under pressure", "method": {"name": "r²SCAN+U (U = 1.7 eV on Mn), from cells of slightly less and more volume with the shape and atoms relaxed, at 0 K", "program": "our DFT code", "known_error": "In our tests of r²SCAN on nine mostly stiff crystals without moments, the gap's dE/d ln V was on average 1.0 eV from the measured one and its dE/dP 7 meV per GPa, though a soft crystal's error per GPa can be many times that, and those tests say nothing of a magnet's slopes."}, "notes": ["The remaining notes are on the crystal's structure and ground state.", "In our tests on oxides, the gap in r²SCAN with a U missed measured ones by 0.5 eV on average, and was about as often too wide as too narrow.", "r²SCAN+U can choose the wrong magnetic order, or give one to a crystal that really has none."], "caution": "The crystal's structure or ground state is in some doubt; see the notes after the results.", "values": {"gap_slope_with_pressure_meV_per_GPa": 19.2, "gap_slope_with_log_volume_eV": -2.18, "least_direct_gap_slope_with_log_volume_eV": -2.08, "log_moment_slope_with_log_volume": 0.31, "hydrostatic_bulk_modulus_GPa": 113}, "measured": ["Measured on CaMnO3 (orthorhombic perovskite, Pnma): bulk modulus 154.4 GPa (powder, energy-dispersive XRD under pressure).", "Measured on CaMnO3 (orthorhombic perovskite, Pnma): bulk modulus 173.4 GPa (powder, synchrotron XRD in diamond anvil cell).", "Measured on CaMnO3 (orthorhombic perovskite, Pnma): bulk modulus 195 GPa (300 K, synchrotron powder XRD in diamond anvil cell)."], "structure": {"cell": {"a": 5.448, "c": 4.911}, "sites": [["Ca", "2c", "1/3", "2/3", 0.25], ["Mn", "2b", 0, 0, 0.25], ["O", "6g", 0.7329, 0, 0]], "relaxed_in": "r²SCAN+U (U = 1.7 eV on Mn)", "starting_structure": "a calculated one from the Alexandria database"}, "ground_state": {"method": "r²SCAN+U", "program": "our DFT code", "energy_above_hull_meV_per_atom": 25, "band_gap_eV": 2.92, "magnetic_order": "antiferromagnetic"}, "repeats": [{"of": "a calculation under pressure", "report": ["This is VASP's calculation of the response to pressure, in r²SCAN+U, after the crystal was relaxed again.", "Under pressure: with 2% less and more volume (steps of 0.02 in ln V), and the shape and atoms relaxed, in the same magnetic order, the pressure changes by +2.40 and −2.15 GPa, which is a bulk modulus of 114 GPa.", "The r²SCAN+U gap changes by +35 meV when squeezed and by −41 meV when stretched, so dE/d ln V is −1.88 eV and dE/dP is 16.6 meV per GPa.", "The least direct gap changes by +40 meV when squeezed and by −40 meV when stretched, so its dE/d ln V is −2.00 eV and its dE/dP is 17.6 meV per GPa.", "The integral of the spin density's size, which is 0.65 μB per atom, changes by −0.57% when squeezed and by +0.57% when stretched, so d ln m/d ln V is 0.29.", "To allow for noise, this repeat takes a kink 1.5 times as large as a first run would. It may leave a strained cell's shape less fully relaxed, and doesn't refine its search for the band edges."], "run_times": {"this_calculation": ["The learned potential PET-OMat, finite-difference Hessian to precondition DFT's relaxation, 4 runs (10 atoms): 13 to 15 s each on 4 vCPUs (AMD EPYC), summing to 55 s."]}}], "notes_on_the_results": {"notes": ["With 2% less and more volume (steps of 0.02 in ln V), and the shape and atoms relaxed, in the same magnetic order, the pressure changes by +2.37 and −2.17 GPa, which is a bulk modulus of 113 GPa. Each 1% of volume changes a by 0.39% and c by 0.22%.", "The r²SCAN+U gap changes by +41 meV when squeezed and by −46 meV when stretched, so dE/d ln V is −2.18 eV and dE/dP is 19.2 meV per GPa.", "The least direct gap changes by +41 meV when squeezed and by −42 meV when stretched, so its dE/d ln V is −2.08 eV and its dE/dP is 18.3 meV per GPa.", "The integral of the spin density's size, which is 0.65 μB per atom, changes by −0.61% when squeezed and by +0.62% when stretched, so d ln m/d ln V is 0.31.", "The remaining notes are on the crystal's structure and ground state.", "Another structure of this formula, one from the Materials Project in space group Pnma, lies 12 meV per atom below the crystal."]}, "run_times": {"this_property": ["Our DFT code, r²SCAN+U relaxation in a fixed cell, 5 runs (10 atoms, 392 k-points, spin-polarised): from 7 s (1 step) to 28 s (3 steps) on 16 vCPUs, summing to 87 s.", "Our DFT code, r²SCAN+U single point with band energies, 3 runs (10 atoms, 392 k-points, spin-polarised): from 8 s (bands at 51 k-points) to 15 s (bands at 50 k-points) on 16 vCPUs, summing to 34 s.", "Together these used 32 vCPU-minutes."]}}